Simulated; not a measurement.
{"step": "SiI2OCH(CH3)2* → SiIOCH(CH3)2* + I*", "face": "C54-TiSi₂(131)", "about": "Part of a network of reactions for the thermal atomic layer deposition of TiSi2 on itself. The slab was cut from the crystal at rev-vdW-DF2's lattice (a = 4.805, b = 8.267, c = 8.541 Å), and is 7.5 Å thick, with its lowest 50% of atoms held and Si and Ti outermost. In rev-vdW-DF2 its surface energy is 10% above that of the lowest face that was tried, (111), at chemical potentials midway between those of the film's equilibria with its two neighbouring solids. In rev-vdW-DF2's tests of this slab with Cl, CO and an adatom, a finer k-mesh than the energies' moved an energy of adsorption by up to 0.01 eV (0.8%), a wider cell (where the site was the same) by 0.008 eV (0.5%), and more held layers by 0.01 eV (0.7%), where the percentages are of those energies' mean size. By rev-vdW-DF2's static energies this ending would take up more Si even at the film's Si-poor limit, so a lone fragment here binds to a face that would probably be partly covered. The film is taken to be this form of the crystal, though it may grow in another, or be amorphous.", "method": "Plane-wave PAW DFT in our DFT code. rev-vdW-DF2 made the structures and vibrations, from starts that learned potentials proposed, and r²SCAN+rVV10, optB88-vdW and RPBE are single points on those structures. optB88-vdW is close kin to rev-vdW-DF2, so their agreement shows little, and RPBE has no dispersion, so it binds large fragments too weakly. A star marks what is adsorbed. Each fragment is alone in its cell on a clean face, where a film that grows is crowded and rough. Energies are electronic, with no zero-point energy unless they say so. The slab is Ti24Si48, with its lowest 36 atoms held, in a cell of 1.11 nm² by 25 Å, with a dipole correction. Its k-mesh is 2×2 shifted for structures and 3×3 shifted for energies, which are extrapolated from a Gaussian smearing of 0.2 eV. Each energy had a search for lower electronic states. rev-vdW-DF2's also tested for a magnet, and the other methods have spin only where it found one. Wavenumbers are with the slab held still, so by the reduced mass the stretch of a bond to one of its atoms is too low, by up to about half where that atom is much the lighter. Reactants and products are each at their lowest found, and apart, from runs that aren't among those timed here. Atoms count as bonded within 1.22 times the sum of their covalent radii plus 0.1 Å, and hollows of different stacking aren't told apart.", "search": "The learned potential PET-MAD began 18 scans and 40 guesses with the bonds half made, and refined the lowest, which it also tried at 24 other places. Another learned potential climbed from 32 copies of the lowest tops. DFT tried 2 of the lowest paths, and a lower one may exist. Moves between sites and conformers are taken to be faster than the step. One calculator jumped between all these structures, which is the likely cause of any warning on its trajectory's energy.", "known_errors": ["Against 15 barriers of small molecules on Ru, Rh, Ir and NiAl, derived from measurements (three are those of functionals that match molecular beams, one of them RPBE), the mean absolute error was 0.41 eV (46% of the mean size) in rev-vdW-DF2, 0.50 (55%) in r²SCAN+rVV10, 0.35 (39%) in optB88-vdW and 0.16 (18%) in RPBE. On average rev-vdW-DF2 put the 7 from the gas 0.56 eV (77%) too low, the 5 splittings on the surface 0.29 eV (31%) too low and the 3 recombinations 0.28 eV (22%) too high. In rev-vdW-DF2, 29 differences between them of over 0.2 eV (0.87 on average) were 58% off, and 86% had the right sign. So rev-vdW-DF2 missed our pass mark (0.2 eV and 25%, with differences under 50% off and 85% right in sign). RPBE met it. Trends between faces are barely tested. No measured case had a halogen, a precursor or a large ligand, or was on Mo or a silicide.", "A random 162 steps were searched again on PET-MAD alone, about three times as hard and from another seed. In rev-vdW-DF2 its top was over 0.1 eV lower (about 14% of a typical barrier) in 24, and that much higher in 11. Only 10 of the lower ones were converged saddles that lead to the products, and those were at most 0.5 eV lower.", "As a test of the program alone, VASP made r²SCAN+rVV10 single points on the same structures for 1099 steps of smaller fragments without spin. Its barriers differed from our DFT code's by a mean 0.004 eV (0.6% of their mean size), and by at most 0.03."], "outcome": "The top is a saddle that was converged on DFT's forces, with a negative curvature along its mode. DFT relaxations from its two sides gave the structures before and after it. Those could stop at 0.05 eV/Å, so either may be a shelf and no true minimum.", "top_above_the_reactants_eV": {"rev-vdW-DF2": 0.01, "r²SCAN+rVV10": 0.02, "optB88-vdW": 0.0, "RPBE": 0.01, "range": "0.02 eV, of values near zero (0.02 eV without RPBE)"}, "reaction_energy_eV": {"rev-vdW-DF2": -1.1, "r²SCAN+rVV10": -1.31, "optB88-vdW": -1.07, "RPBE": -1.18, "range": "0.24 eV, 21% of their mean size (0.24 eV without RPBE)", "signs": "agree"}, "rates": {"about": "By transition-state theory, at kT/h over the highest in free energy of the top and the two sides, with no tunnelling, diffusion or count of equivalent paths. Where two fragments meet, a constant is per site, and is to be multiplied by both coverages. The adsorbate's atoms vibrate harmonically on a rigid slab, with imaginary modes and those under 50 cm⁻¹ raised to that, which understates the entropy of what is loosely bound.", "°C": [200, 300, 400], "forward": {"rev-vdW-DF2_zero_point_change_to_the_top_eV": -0.01, "rev-vdW-DF2_prefactor_over_the_top_at_300_°C_per_s": "2.2e+12", "log10_rate_constant_per_s": {"rev-vdW-DF2": [12.3, 12.3, 12.3], "r²SCAN+rVV10": [12.2, 12.2, 12.2], "optB88-vdW": [12.4, 12.4, 12.4], "RPBE": [12.2, 12.3, 12.3], "range": [0.2, 0.2, 0.2], "range_without_RPBE": [0.2, 0.2, 0.2]}}, "backward": {"rev-vdW-DF2_zero_point_change_to_the_top_eV": -0.01, "rev-vdW-DF2_prefactor_over_the_top_at_300_°C_per_s": "1.4e+12", "log10_rate_constant_per_s": {"rev-vdW-DF2": [0.4, 2.5, 3.9], "r²SCAN+rVV10": [-2.0, 0.5, 2.3], "optB88-vdW": [0.8, 2.8, 4.2], "RPBE": [-0.5, 1.7, 3.2], "range": [2.8, 2.3, 1.9], "range_without_RPBE": [2.8, 2.3, 1.9]}}}, "in_rev-vdW-DF2": {"apart": {"SiI2OCH(CH3)2*": "O to 1 Ti; Si to 2 Ti; I to 1 Ti", "SiIOCH(CH3)2*": "O to 1 Ti; Si to 3 Si and 2 Ti; I to 1 Ti", "I*": "I to 1 Ti"}, "along_the_path": {"before": {"eV_against_the_top_on_the_structures_mesh": -0.01, "parting_Si12–I13_Å": 2.88, "bonded": "O to 1 Ti; Si to 2 Ti; I to 1 Ti"}, "top": {"eV_against_the_top_on_the_structures_mesh": 0.0, "parting_Si12–I13_Å": 3.14, "bonded": "O to 1 Ti; Si to 2 Ti; I to 1 Ti"}, "after": {"eV_against_the_top_on_the_structures_mesh": -0.3, "parting_Si12–I13_Å": 4.75, "bonded": "O to 1 Ti; Si to 1 Si and 2 Ti; I to 1 Ti"}}, "at_the_top": {"bonds_to_the_slab_Å": {"O11–Ti(s)": [2.12], "Si12–Ti(s)": [2.51, 2.89], "I13–Ti(s)": [2.76]}, "own_bonds_Å": {"C1–C5": 1.51, "C5–C7": 1.51, "C5–O11": 1.5, "O11–Si12": 1.74, "Si12–I13": 3.14, "Si12–I14": 2.53}, "bader_charge_e": -0.77, "bader_charges_e": {"C1": 0.01, "C5": 0.38, "C7": 0.02, "O11": -1.34, "Si12": 0.97, "I13": -0.48, "I14": -0.45}, "work_function_eV": {"clean": 4.38, "with_it": 4.35}, "d_band_centre_of_the_bonded_atoms_when_clean_eV": 1.04, "largest_move_of_a_slab_atom_Å": 0.12, "wavenumbers_cm-1": "39i 22 34 39 55 69 88 100 122 126 145 202 219 236 297 344 354 426 505 558 777 878 905 914 1066 1129 1151 1305 1324 1356 1372 1416 1424 1439 1447 2927 2934 2957 2995 3014 3024 3051", "structure_Å": "C1 0.00 0.00 3.09; H2 -0.46 0.68 3.83; H3 1.08 -0.08 3.30; H4 -0.12 0.47 2.10; C5 -0.66 -1.36 3.17; H6 -1.73 -1.30 2.90; C7 -0.50 -1.99 4.53; H8 0.56 -2.04 4.83; H9 -1.02 -1.34 5.25; H10 -0.95 -2.98 4.60; O11 -0.07 -2.20 2.07; Si12 0.23 -3.89 1.77; I13 -2.75 -4.39 2.61; I14 1.46 -4.89 3.75; Ti(s) -0.10 -1.59 0.04; Ti(s) 0.82 -4.55 -0.57; Ti(s) -3.70 -4.83 0.05"}}, "run_times": ["a search for a fragment's poses with the learned potential PET-MAD (86 atoms): 1,546 s on 16 vCPUs (Intel Xeon).", "a search for a step's saddles with the learned potential PET-MAD (86 atoms): 1,051 s on 16 vCPUs (AMD EPYC).", "rev-vdW-DF2 search for a saddle and its ends in our DFT code, with the learned potential PET-MAD choosing the steps (86 atoms): 411 s on 16 vCPUs (AMD EPYC).", "rev-vdW-DF2 relaxation of a slab in our DFT code (72 atoms): 31 s on 16 vCPUs (AMD EPYC).", "rev-vdW-DF2 single point on a slab in our DFT code, with a search for lower electronic states, 3 runs (72 to 86 atoms): 14 to 346 s each on 16 vCPUs (AMD EPYC, Intel Xeon).", "r²SCAN+rVV10 single point on a slab in our DFT code, with a search for lower electronic states, 2 runs (72 to 86 atoms): 104 to 113 s each on 16 vCPUs (AMD EPYC).", "optB88-vdW single point on a slab in our DFT code, with a search for lower electronic states, 2 runs (72 to 86 atoms): 31 to 46 s each on 16 vCPUs (AMD EPYC).", "RPBE single point on a slab in our DFT code, with a search for lower electronic states, 2 runs (72 to 86 atoms): 40 to 42 s each on 16 vCPUs (AMD EPYC, Intel Xeon).", "searches for saddles and their ends with a learned potential, and not DFT (86 atoms): 29 s on one shared H100.", "rev-vdW-DF2 force constants of an adsorbate by finite differences in our DFT code, 3 runs (86 atoms): 246 to 1,121 s each on 16 vCPUs (AMD EPYC, Intel Xeon)."]}